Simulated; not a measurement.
{"formula": "Au3SbS3", "space_group": "R3c", "property": "point defect", "of": {"defect": "S vacancy"}, "method": {"name": "DD-RSH-CAM supercell at one k-point, with the atoms held where r²SCAN left them after a search in PBEsol, and corrected for its size", "program": "VASP 6.6.1, with our DFT code for the band gap and the permittivities, and pydefect 0.10.1 for the correction", "known_error": "Seven anion vacancies' levels were 0.2 eV from measured ones on average."}, "notes": ["Charges from +4 to −2 were calculated, in a supercell of 56 atoms whose images lie 11.0 Å apart. There, at one mean-value k-point, away from Γ, VASP relaxed 23 defect structures with PBEsol, and then, with r²SCAN, the best at each charge that the defect held. A relaxation stops, often at its first step in the second functional, once it is predicted to gain under 4 meV more in the first or 8 meV in the second, and that gain is counted. One that runs out of steps may have up to 50 meV left. The size correction (after Kumagai and Oba) uses a static permittivity of 11.7 to 12.6 by axis.", "Only the nearest neighbours are listed, so longer bonds may be left out.", "The remaining notes are on the crystal's structure and ground state.", "The gap in r²SCAN is typically 20 to 30% too narrow, by our tests."], "caution": "Some of these results are doubtful; see the notes after them.", "values": {"host_band_gap_eV": 2.09, "stable_charges": [2, 0, -2], "further_charges_may_be_stable": true, "transition_levels": [{"charges": "+2/0", "above_valence_band_eV": 0.35, "below_conduction_band_eV": 1.74}, {"charges": "0/-2", "above_valence_band_eV": 1.74, "below_conduction_band_eV": 0.34}]}, "structure": {"cell": {"a": 10.952, "c": 9.267}, "sites": [["Au", "18b", 0.0628, 0.281, 0], ["Sb", "6a", 0, 0, 0.3147], ["S", "18b", 0.2102, 0.4445, 0.831]], "relaxed_in": "r²SCAN", "starting_structure": "a guess, made by putting other elements into another crystal's structure, and relaxing or resizing it with learned potentials"}, "ground_state": {"method": "r²SCAN", "program": "our DFT code", "energy_above_hull_meV_per_atom": 3, "magnetic_order": "none"}, "notes_on_the_results": {"notes": ["VASP then ran DD-RSH-CAM on five of the defect's structures and on the perfect cell, with the atoms held. Those are the states that were stable in r²SCAN or might become so, and the hybrid hasn't tested any other charge. The valence-band top is the perfect cell's highest level, moved by r²SCAN's step from its k-point to the true top, and the gap of 2.1 eV is DD-RSH-CAM's by our DFT code. These values leave out spin–orbit coupling, which narrows the ground state's gap by 0.09 eV. DD-RSH-CAM's share of exact exchange falls from 100% at short range to 10% at long range, which is the inverse of the crystal's electronic permittivity, and is half way between at 0.4 Å. Where a band edge is made of d levels whose shell isn't full, DD-RSH-CAM's gap can be far too wide: by 1 to 3 eV in the monoxides from MnO to NiO (Liu et al., 2020, J. Phys.: Condens. Matter 32, 015502). In our tests it is 0.7 eV too wide in TiO₂, whose shell is empty, and in LiCoO₂, whose cobalt has no moment, it is 6.5 eV where HSE06 gives 4.2.", "As the Fermi level rises through the gap, the defect's charge goes from +2 to 0, then −2. (+2/0) lies 0.35 eV above the valence-band top and 1.74 eV below the conduction-band bottom. It takes more than one electron at once (negative U), and there the charge +1 lies 0.41 eV higher. (0/−2) lies 1.74 eV above the valence-band top and 0.34 eV below the conduction-band bottom. It takes more than one electron at once, but there the charge −1 lies 0.03 eV higher, so near that a negative U isn't shown.", "Counting from the valence-band top, the study from r²SCAN's energies, in HSE06's gap of 2.0 eV, has (+2/0) at 0.37 eV; (0/−2) at 1.51 eV. That puts (+2/0) 1.63 eV and (0/−2) 0.50 eV below HSE06's conduction-band bottom.", "At a charge of +2, one Au atom nearby moves 1.6 Å, and then has 2 S at 2.29 to 2.32 Å, while one other Au atom moves 1.5 Å away from the site. At a charge of 0, its 2 nearest Au (at first 2.32 Å away) move by 0.5 to 0.8 Å inwards, and its nearest Sb (at first 2.53 Å away) moves about 0.65 Å inwards. At a charge of −2, one Au atom nearby moves 1.2 Å, and then has 2 S at 2.53 to 2.94 Å, 1 Sb at 2.65 Å and 2 Au at 2.82 to 3.00 Å.", "At a charge of −2, DD-RSH-CAM leaves a force of 0.8 eV/Å, net of any in the perfect cell, on an atom, so that state might gain up to some tenths of an eV by relaxing.", "At a charge of +4 at least one starting structure didn't settle, or rearranged the whole cell, and is left out.", "The remaining notes are on the crystal's structure and ground state.", "Learned potentials relaxed some other structures of this formula and put them higher, and DFT didn't calculate them, so one may still be lower."]}, "run_times": {"this_property": ["Our DFT code, r²SCAN DFPT permittivity and Born charges with their ground state (14 atoms, 54 k-points, further k-points of its own for the field's response): 35 s on 16 vCPUs (AMD EPYC).", "Our DFT code, RPA@r²SCAN dielectric matrix at one q-point with its ground state (14 atoms, 4 k-points, 1,339 empty bands, 150 eV screening cutoff): 41 s on 16 vCPUs (Intel Xeon).", "Our DFT code, DD-RSH-CAM single point (14 atoms, 54 k-points): 1.8 min on 16 vCPUs (Intel Xeon).", "Our DFT code, DD-RSH-CAM's screened stand-in single point with band energies (14 atoms, 54 k-points, bands at 4 k-points): 3.5 min on 16 vCPUs (Intel Xeon).", "Our DFT code, r²SCAN single point (14 atoms, 54 k-points): 14 s on 4 vCPUs (Intel Xeon).", "Our DFT code, HSE06 single point with band energies (14 atoms, 54 k-points, bands at 4 k-points): 2.9 min on 16 vCPUs (Intel Xeon).", "Our DFT code, r²SCAN single point with band energies (14 atoms, 4×4×4 k-mesh, bands at 4 k-points): 12 s on 4 vCPUs (Intel Xeon).", "Our DFT code, r²SCAN DFPT Γ-point phonons, permittivity and Born charges with their ground state (14 atoms, 54 k-points, further k-points of its own for the field's response): 61 s on 16 vCPUs (AMD EPYC).", "pydefect, finite-size charge corrections, 28 runs: 1 to 3 s each on 4 vCPUs (AMD EPYC), summing to 58 s.", "Its runs, timed or not, include those on the perfect crystal, and the semilocal search for the defect's structures."]}}